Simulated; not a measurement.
{"formula": "K4MgF6", "space_group": "R-3c", "property": "band gap", "method": {"name": "HSE06, without phonons or spin–orbit coupling, but for the values that name the coupling", "program": "dft"}, "notes": ["Coordinates of k are in the reciprocal axes of the conventional cell."], "structure": {"cell": {"a": 9.972, "c": 12.529}, "sites": [["K", "6a", 0, 0, 0.25], ["K", "18e", 0.3629, 0, 0.25], ["Mg", "6b", 0, 0, 0], ["F", "36f", 0.0224, 0.1745, 0.4069]], "relaxed_in": "r²SCAN", "starting_structure": "a calculated one from the Alexandria database"}, "values": {"band_gap_eV": 8.34, "gap_type": "direct", "valence_top_at": "Γ", "conduction_bottom_at": "Γ", "least_direct_gap_eV": 8.34, "band_gap_with_spin_orbit_eV": 8.33}, "ground_state": {"method": "r²SCAN", "program": "dft", "energy_above_hull_meV_per_atom": 27, "band_gap_eV": 7.01, "magnetic_order": "none"}, "notes_on_the_results": {"notes": ["The valence bands are as high at the zone-boundary point k = (0, 0.5, 1), to within 0.01 eV.", "The gap with spin–orbit coupling is HSE06's, less the 0.01 eV that the coupling takes from the gap in r²SCAN on this structure."], "on_the_method": {"known_error": "In our tests on 19 halides to which it gave over 6 eV, HSE06 was 2 eV narrower than the measured gap on average."}}, "run_times": {"this_property": ["HSE06 single point with band energies (22 atoms, 3×3×3 k-mesh, bands at 5 k-points): 20 s on 16 vCPUs (AMD EPYC).", "r²SCAN+SOC single point with band energies (22 atoms, 32 k-points, with a search for the band edges over many further k-points): 11 s on 16 vCPUs (AMD EPYC).", "Together these used 8.3 vCPU-minutes.", "Of these, the runs added for a study of the band edges with spin–orbit coupling (methods run: r²SCAN+SOC) used 2.9 vCPU-minutes.", "A calculation may also rest on runs that weren't added for it."]}}